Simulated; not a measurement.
{"material": "amorphous Ga₂₉Ge₂₆Te₄₅", "family": "infrared chalcogenide glasses", "design": {"base": "Te", "second": "Ga", "second_percent": 29, "third": "Ge", "third_percent": 26, "fourth": null, "fourth_percent": 0}, "nominal_atomic_percent": {"Ga": 29.0, "Ge": 26.0, "Te": 45.0}, "method": "One cell of this glass, which learned potentials quenched from the melt and DFT then relaxed. One cell's values scatter about the glass's. The melts were cooled under a load, which was chosen to bring six trial glasses near their measured densities. So fast a quench leaves more disorder than a real glass has, and the composition may really crystallise or unmix. VASP then calculated the cells in r²SCAN+rVV10 at one k-point, without spin. A cell counts as relaxed if no force is over 0.15 eV/Å. A learned potential proposes how the ions follow a strain or a field, and directions in which it slides are pinned. That can leave one cell's modulus a fifth too high. The moduli are Voigt's averages, an upper bound. Neighbours are counted within 0.4 Å of the sum of their covalent radii but not across four-membered rings, and their means are over the atoms. The mean bond length averages each kind of bond's median. The formation energy is from the elements' crystals and molecules, whose runs had their own cutoff and k-meshes, with no correction. The electrons' responses are plain r²SCAN's. The spectrum is of independent electrons on a finer mesh, with the empty bands raised by HSE06's shift. Tauc's line is fitted where α is 100,000 to 400,000 per cm. The index is at 1550 nm, from that spectrum alone. The index leaves out the defects' absorption, below the Tauc gap or under 0.25 eV in r²SCAN. A nearly gapless cell's index can be a fifth from the others'.", "check_against_measurements": {"summary": "Against measurements on chalcogenide films and glasses, this method's mean error, and its root-mean-square error in a change, were: density 3% low and 4% (32 cases, and 1 with no value); Young's modulus 14% low and 20% (32 cases); index 7% high and 11% (18 cases); dielectric constant κ 4% high and 24% (8 cases, and 2 with no value); Tauc gap 22% low and 29% (27 cases). Over amorphous materials of all sorts, they were 1% high and 2% for 50 bond lengths, and 1% high and 13% for 53 coordination numbers. Between like materials the Tauc gap did no better than predicting no change. There were too few cases to judge dielectric constant κ. No formation energy or thermal conductivity was compared.", "properties": {"density": {"bar": "met", "least_change_taken_as_resolved": "10%"}, "Young's modulus": {"bar": "missed, with an error in a change of 20%, against a bar of 13% and 44% for predicting no change", "least_change_taken_as_resolved": "22%"}, "refractive index": {"bar": "missed, with an error in a change of 11%, against a bar of 3.5% and 22% for predicting no change", "least_change_taken_as_resolved": "13%"}, "mean bond length": {"bar": "missed, with an error in a change of 2.7% among films, against a bar of 2% and 22% for predicting no change", "least_change_taken_as_resolved": "4%"}, "mean coordination number": {"bar": "missed, with an error in a change of 13% (15% among films), against a bar of 10% and 69% for predicting no change", "least_change_taken_as_resolved": "17%"}}, "failed": {"Tauc gap, between like materials": "an error in a change of 29%, against a bar of 9% and 24% for predicting no change"}}, "atoms_in_the_cell": {"Ga": 30, "Ge": 27, "Te": 46}, "density_g_per_cm3": 5.409, "youngs_modulus_gpa": 42.214, "mean_coordination": 3.359, "mean_bond_length_angstrom": 2.622, "formation_energy_ev_per_atom": -0.122, "static_dielectric_constant": 18.035, "refractive_index": 3.971, "tauc_gap_ev": 0.852, "bulk_modulus_gpa": 28.564, "shear_modulus_gpa": 16.836, "electronic_dielectric_constant": 12.995, "hse06_gap_between_levels_at_gamma_ev": 0.659, "failures": [], "structure_from_the_learned_potential": {"cubic_cell_side_angstrom": 14.518, "positions_angstrom": {"Ga": [[9.395, 8.537, 7.567], [14.058, 0.48, 10.939], [1.383, 11.587, 4.735], [11.199, 1.409, 9.525], [2.944, 5.29, 7.851], [11.728, 10.157, 1.791], [10.749, 4.648, 1.687], [6.844, 3.611, 0.361], [8.058, 11.753, 7.515], [10.235, 6.436, 12.167], [13.112, 7.051, 9.093], [2.958, 1.105, 9.382], [12.402, 10.186, 6.259], [4.926, 3.698, 11.424], [12.315, 13.085, 3.167], [1.585, 2.761, 13.04], [13.134, 11.161, 9.928], [4.116, 8.543, 12.614], [5.041, 9.433, 2.523], [13.526, 8.689, 2.71], [13.128, 11.881, 13.526], [1.504, 14.247, 0.857], [14.227, 2.911, 7.674], [8.344, 1.404, 6.839], [6.202, 12.233, 13.905], [8.377, 2.616, 3.288], [4.423, 13.387, 6.656], [5.362, 5.346, 3.85], [1.326, 4.313, 2.089], [4.006, 9.066, 6.594]], "Ge": [[13.404, 4.748, 1.447], [3.6, 1.016, 5.53], [7.168, 0.565, 10.71], [5.383, 6.968, 2.05], [2.787, 9.768, 1.431], [7.677, 8.372, 9.239], [9.517, 4.629, 8.594], [4.49, 12.365, 2.535], [7.362, 5.081, 7.47], [6.977, 6.115, 0.29], [6.577, 5.367, 11.143], [3.375, 5.38, 5.348], [1.234, 9.596, 3.277], [2.948, 12.102, 0.548], [6.175, 6.515, 9.05], [13.716, 0.848, 0.401], [9.814, 13.218, 14.173], [3.998, 7.401, 8.423], [8.428, 12.269, 1.513], [3.608, 3.444, 9.416], [7.41, 5.839, 5.122], [8.984, 4.645, 11.018], [5.721, 9.664, 4.935], [10.341, 2.559, 7.59], [10.31, 10.73, 7.447], [2.134, 8.204, 14.168], [6.348, 7.245, 12.691]], "Te": [[0.272, 10.885, 11.905], [2.4, 13.881, 3.598], [9.283, 2.516, 0.789], [10.803, 10.684, 13.823], [12.366, 14.339, 12.868], [12.738, 6.975, 11.658], [13.5, 12.514, 5.468], [4.039, 11.543, 12.712], [10.086, 11.596, 3.477], [3.191, 6.026, 0.811], [5.633, 1.953, 13.183], [6.138, 2.773, 7.362], [13.417, 2.909, 10.184], [1.963, 0.4, 11.831], [2.091, 7.808, 5.135], [9.608, 2.118, 11.619], [2.81, 8.625, 10.342], [8.054, 12.77, 12.144], [1.422, 0.781, 7.24], [2.639, 2.285, 0.87], [4.809, 13.799, 9.29], [12.112, 8.067, 4.754], [1.608, 3.676, 4.547], [8.086, 8.38, 5.071], [9.662, 6.739, 0.367], [11.019, 6.447, 7.503], [8.733, 14.039, 8.635], [13.474, 3.285, 13.721], [10.609, 10.712, 10.054], [6.367, 14.004, 1.451], [2.387, 4.737, 11.587], [0.292, 5.506, 7.587], [12.316, 2.61, 5.946], [8.509, 8.539, 11.762], [9.677, 4.723, 4.268], [14.059, 11.996, 1.493], [7.096, 10.088, 0.85], [6.569, 12.15, 5.318], [14.117, 9.416, 8.163], [13.651, 7.212, 0.539], [6.325, 10.542, 9.064], [8.784, 0.42, 4.507], [2.669, 11.356, 7.032], [5.795, 2.957, 2.82], [12.296, 1.082, 2.583], [12.999, 13.739, 8.973]]}}, "structure_relaxed_by_dft": {"cubic_cell_side_angstrom": 14.496, "positions_angstrom": {"Ga": [[9.425, 8.575, 7.557], [14.011, 0.473, 10.947], [1.375, 11.627, 4.778], [11.148, 1.466, 9.587], [2.92, 5.26, 7.858], [11.672, 10.082, 1.672], [10.79, 4.844, 1.677], [6.938, 3.618, 0.422], [7.964, 11.71, 7.471], [10.122, 6.483, 12.125], [13.037, 7.043, 9.084], [2.897, 1.068, 9.334], [12.315, 9.998, 6.153], [4.927, 3.62, 11.404], [12.295, 12.986, 3.105], [1.596, 2.763, 12.992], [13.09, 11.131, 9.843], [3.96, 8.479, 12.53], [5.043, 9.37, 2.509], [13.544, 8.757, 2.666], [13.108, 11.918, 13.422], [1.529, 14.199, 0.851], [14.191, 2.902, 7.704], [8.374, 1.367, 6.775], [6.197, 12.164, 13.827], [8.525, 2.615, 3.319], [4.394, 13.399, 6.657], [5.389, 5.294, 3.957], [1.446, 4.211, 2.062], [3.946, 9.057, 6.629]], "Ge": [[13.575, 4.926, 1.366], [3.566, 1.088, 5.559], [7.06, 0.642, 10.561], [5.46, 6.94, 2.194], [2.778, 9.809, 1.554], [7.655, 8.372, 9.199], [9.473, 4.61, 8.638], [4.54, 12.421, 2.594], [7.354, 5.053, 7.474], [6.97, 6.137, 0.348], [6.506, 5.361, 11.163], [3.34, 5.285, 5.36], [1.242, 9.61, 3.389], [3.014, 12.097, 0.609], [6.139, 6.502, 9.055], [13.734, 0.867, 0.488], [9.722, 13.226, 14.086], [3.955, 7.373, 8.434], [8.414, 12.233, 1.506], [3.586, 3.399, 9.409], [7.448, 5.877, 5.155], [8.903, 4.633, 11.043], [5.644, 9.668, 4.941], [10.329, 2.552, 7.596], [10.293, 10.82, 7.365], [2.295, 8.041, 14.444], [6.247, 7.239, 12.718]], "Te": [[0.301, 10.963, 11.78], [2.385, 13.897, 3.595], [9.456, 2.622, 0.816], [10.774, 10.704, 13.699], [12.329, 14.406, 12.916], [12.632, 7.044, 11.64], [13.398, 12.384, 5.426], [3.974, 11.391, 12.721], [10.094, 11.455, 3.443], [3.369, 5.813, 0.858], [5.781, 1.926, 13.18], [6.143, 2.728, 7.24], [13.361, 2.925, 10.201], [1.955, 0.382, 11.815], [2.028, 7.766, 5.187], [9.491, 2.096, 11.643], [2.614, 8.528, 10.327], [7.966, 12.793, 12.006], [1.323, 0.769, 7.2], [2.757, 2.213, 0.79], [4.726, 13.686, 9.317], [12.173, 7.823, 4.649], [1.411, 3.741, 4.54], [8.055, 8.437, 5.051], [9.656, 6.863, 0.364], [10.97, 6.421, 7.499], [8.671, 13.978, 8.598], [13.482, 3.282, 13.726], [10.584, 10.61, 9.995], [6.365, 14.004, 1.361], [2.411, 4.772, 11.608], [0.268, 5.501, 7.604], [12.29, 2.707, 5.957], [8.364, 8.588, 11.75], [9.746, 4.773, 4.281], [14.044, 11.938, 1.401], [7.08, 10.051, 0.809], [6.49, 12.18, 5.281], [14.066, 9.364, 8.078], [14.085, 7.42, 0.343], [6.231, 10.498, 9.026], [8.963, 0.37, 4.462], [2.635, 11.379, 7.074], [5.922, 2.93, 2.903], [12.272, 1.033, 2.646], [12.899, 13.743, 8.987]]}}, "run_times": ["melt and quench on a learned NEP in LAMMPS, and an anneal on PET-MAD-S 1.6, 6 runs (97 to 103 atoms): 920 to 1,203 s each on 4 vCPUs (AMD EPYC).", "r²SCAN+rVV10 relaxation in VASP, 6 runs (97 to 103 atoms): 450 to 931 s each on 16 vCPUs (AMD EPYC, Intel Xeon).", "r²SCAN response to a field in VASP, 4 runs (97 to 103 atoms): 1,137 to 2,925 s each on 16 vCPUs (AMD EPYC, Intel Xeon).", "r²SCAN+rVV10 force constants in VASP, 4 runs (97 to 103 atoms): 474 to 1,434 s each on 16 vCPUs (AMD EPYC, Intel Xeon).", "r²SCAN+rVV10 elastic constants in VASP, 6 runs (97 to 103 atoms): 613 to 2,022 s each on 16 vCPUs (AMD EPYC).", "HSE06 levels in VASP, 4 runs (97 to 103 atoms): 127 to 374 s each on 16 vCPUs (AMD EPYC).", "r²SCAN optical spectrum in VASP, 4 runs (97 to 103 atoms): 311 to 694 s each on 16 vCPUs (AMD EPYC, Intel Xeon)."]}